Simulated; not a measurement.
{"subject": "a clean grain boundary", "material": "Ru (hcp)", "boundary": "(11-22)[1-100] symmetric tilt boundary", "method": "Plane-wave PAW DFT in our DFT code, at 0 K, without vibrations or spin–orbit coupling. The cell is a periodic bicrystal of 44 atoms, with two equivalent boundaries about 13 Å apart. r²SCAN relaxed its atoms (to 0.01 eV/Å, from a shaken start in place of the program's test for saddles) and its third vector, with the other two held at r²SCAN's bulk lattice. The boundary's energy is the bicrystal's excess over the perfect crystal, on the same k-points in the plane. The work of separation is the energy to part one boundary into two faces in the same repeat, so it has no plastic work and no larger reconstruction. The faces are as the cut leaves them, and may keep part of the boundary. r²SCAN relaxed the faces on a coarser mesh, and their energy is on the bicrystal's. The values in PBEsol and RPBE are single points on r²SCAN's structures, scaled evenly to each method's own bulk volume. The bicrystal's mesh has 140 k-points, a Gaussian smearing of 0.15 eV is extrapolated to none, and the smooth cutoff's middle is 450 eV in r²SCAN, 450 eV in PBEsol and 450 eV in RPBE. The search for lower electronic states was on for these energies.", "search": "Potentials only proposed the structures. 2,347 trials, many with annealing, varied the grains' slide and the boundary's number of atoms, in repeats of up to 4 coincidence cells. Most ran on the learned potential NEP89, and the learned potential PET-MAD ranked the best. The first two searches, which were independent, ended on the same energy. No other form came close on the potential, and r²SCAN relaxed this one. The cut is the weakest that the potential found among 32 flat and wavy ones.", "lab_check": "This sort missed its lab check, of clean boundaries in metals. The median of three of our higher-energy boundaries stood for a polycrystal. The energies were measured hot, and ours are at 0 K. Works of separation are unchecked.", "our_tests": "These are of samples from all our crystals. Of 62 boundaries searched again, about three times as long and from other seeds, 4 fell by 3 to 5% in energy and no other by over 1%. In 30, grains 1.7 times as thick changed the energy by 1.3% on average (at most 6.5%), and the excess volume by 0.03 Å (10% of its mean). Relaxing 13 again, with no symmetry and the program's own tolerances and test for saddles, left 12 within 0.5%, while one grain of the other transformed. On six, VASP's r²SCAN was within 3% of our DFT code's in the work of separation, and in the energy within 4%, or 0.003 J/m² for a twin of 0.02.", "geometry": {"relation": "The upper grain is the lower one turned by 180° about the boundary's normal.", "disorientation_deg": 65, "lower_grain's_directions": {"x": "[1-100]", "y": "[11-2-3]"}, "r²SCAN_lattice_constants_A": [2.704, 2.704, 4.262], "in_series": ["symmetric tilt about [1-100], at 115° (the tilt angle, which is 0° on (0001))", "twins by 180° about the boundary's normal"]}, "boundary_energy_J_m2": {"r²SCAN": 0.768, "PBEsol": 0.823, "RPBE": 0.707}, "work_of_separation_J_m2": {"r²SCAN": 6.07, "PBEsol": 6.47, "RPBE": 5.13}, "agreement": "The methods agree on the sign of the boundary's energy, and span 15% of r²SCAN's value. The methods agree on the sign of the work of separation, and span 22% of r²SCAN's value.", "r²SCAN_form": {"about": "A bond joins atoms within 3.24 Å. An atom is disturbed if its nearest shells, of twelve or more atoms, lie, as a root mean square, over a tenth of the shortest bond from their places in either grain. A hole's radius is the distance from its middle to the nearest nucleus. Counts are for one boundary.", "excess_volume_A3_per_A2": 0.13, "repeat_in_coincidence_cells": 1, "repeat's_area_A2": 23.6, "the_boundary's_plane_is": "a mirror", "disturbed_atoms_per_nm2": 25.4, "net_bonds_missing_per_nm2": 8.5, "bonds_cut_in_separation_per_nm2": 50.8, "shortest_distances_A": {"bicrystal": {"Ru–Ru": 2.5}, "bulk": {"Ru–Ru": 2.64}}, "roomiest_hole's_radius_A": {"bicrystal": 2.03, "bulk": 1.89}}, "r²SCAN_sites": {"about": "The 2 most disturbed of the boundary's unlike sites, and then the bulk's.", "columns": ["element", "height_over_the_boundary_A", "in_each_repeat", "bonds", "shortest_bond_A", "mean_bond_A", "voronoi_volume_A3", "bader_charge_e"], "rows": [["Ru", 0.0, 2, 12, 2.65, 2.71, 14.2, -0.01], ["Ru", 1.25, 4, 11, 2.5, 2.66, 13.8, 0.01], ["Ru", "bulk", null, 12, 2.64, 2.67, 13.5, 0.0]]}, "r²SCAN_structure": {"about": "The relaxed bicrystal, in Cartesian Å. One boundary lies at z = 12.69, and the other at about 0.", "cell": [[4.684, 0.0, 0.0], [0.0, 5.048, 0.0], [0.0, 0.0, 25.381]], "atoms": ["Ru 0.76 2.33 0.00", "Ru 1.58 4.85 0.00", "Ru 3.11 3.06 1.25", "Ru 3.92 0.54 1.25", "Ru 1.58 1.25 2.32", "Ru 0.76 3.77 2.32", "Ru 3.91 1.97 3.51", "Ru 3.12 4.50 3.51", "Ru 1.56 2.69 4.62", "Ru 0.78 0.17 4.62", "Ru 3.90 3.43 5.78", "Ru 3.12 0.91 5.78", "Ru 0.78 1.62 6.91", "Ru 1.56 4.14 6.91", "Ru 3.12 2.36 8.07", "Ru 3.90 4.88 8.07", "Ru 0.78 3.08 9.18", "Ru 1.56 0.55 9.18", "Ru 3.92 1.28 10.37", "Ru 3.10 3.80 10.37", "Ru 1.57 1.98 11.44", "Ru 0.77 4.51 11.44", "Ru 3.92 2.72 12.69", "Ru 3.10 0.19 12.69", "Ru 1.57 1.98 13.94", "Ru 0.77 4.51 13.94", "Ru 3.10 3.80 15.01", "Ru 3.92 1.28 15.01", "Ru 0.78 3.08 16.20", "Ru 1.56 0.55 16.20", "Ru 3.12 2.36 17.31", "Ru 3.90 4.88 17.31", "Ru 0.78 1.62 18.47", "Ru 1.56 4.14 18.47", "Ru 3.90 3.43 19.60", "Ru 3.12 0.91 19.60", "Ru 1.56 2.69 20.76", "Ru 0.78 0.17 20.76", "Ru 3.91 1.97 21.88", "Ru 3.12 4.50 21.88", "Ru 0.76 3.77 23.06", "Ru 1.58 1.25 23.06", "Ru 3.11 3.06 24.13", "Ru 3.92 0.54 24.13"]}, "notes_on_the_results": {"doubts": ["In r²SCAN the cleaved cell is spin-polarised."]}, "run_times": ["search for the boundary's low forms, on the learned potential NEP89 (in LAMMPS) and the learned potential PET-MAD, 2 runs: 445 to 507 s each on 16 vCPUs (AMD EPYC, Intel Xeon).", "r²SCAN relaxation of the bulk, in our DFT code (2 atoms): 21 s on 16 vCPUs (AMD EPYC).", "r²SCAN relaxation of one form of the boundary, with single points of it and of the perfect crystal, in our DFT code (44 atoms): 96 s on 16 vCPUs (AMD EPYC).", "search for the boundary's lowest vacancy and self-interstitial, on the search's potentials (176 atoms): 118 s on 16 vCPUs (Intel Xeon).", "r²SCAN relaxation of the boundary's supercell, in our DFT code, 2 runs (176 atoms): 58 to 169 s each on 16 vCPUs (AMD EPYC).", "search for the weakest cut, on the learned potential PET-MAD (44 atoms): 52 s on 16 vCPUs (AMD EPYC).", "r²SCAN relaxation and single point of the cleaved cell, in our DFT code (44 atoms): 1,181 s on 16 vCPUs (AMD EPYC).", "r²SCAN single points of the bicrystal and the perfect crystal, in our DFT code (44 atoms): 224 s on 16 vCPUs (AMD EPYC).", "PBEsol relaxation of the bulk, in our DFT code (2 atoms): 17 s on 16 vCPUs (AMD EPYC).", "PBEsol single points of the bicrystal and the perfect crystal, in our DFT code (44 atoms): 136 s on 16 vCPUs (AMD EPYC).", "PBEsol single point of the cleaved cell, in our DFT code (44 atoms): 199 s on 16 vCPUs (AMD EPYC).", "RPBE relaxation of the bulk, in our DFT code (2 atoms): 17 s on 16 vCPUs (AMD EPYC).", "RPBE single points of the bicrystal and the perfect crystal, in our DFT code (44 atoms): 150 s on 16 vCPUs (AMD EPYC).", "RPBE single point of the cleaved cell, in our DFT code (44 atoms): 183 s on 16 vCPUs (AMD EPYC)."]}